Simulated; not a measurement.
{"formula": "S2O5F2", "space_group": "P-42_1c", "property": "lattice thermal conductivity", "of": {"temperature_K": 600}, "method": {"name": "the phonons' Boltzmann equation by relaxation times, with three-phonon and isotope scattering, and wave-like tunnelling between branches, on forces from r²SCAN+rVV10", "program": "The DFT code and phono3py 4.13, with our own scripts for the force constants", "known_error": "In our tests near 300 K, some in PBEsol, crystals that were too anharmonic for this method or had imaginary modes came out at 0.3 to 4 times the measured value."}, "notes": ["An element's sites are numbered in the order in which the structure lists them.", "The remaining notes are on the crystal's structure and ground state.", "In a crystal of molecules, the gap in r²SCAN+rVV10 was typically 35 to 45% narrower than by G₀W₀ in our tests."], "caution": "Some of these results are doubtful; see the notes after them.", "values": {"conductivity_W_per_m_K": null}, "structure": {"cell": {"a": 7.412, "c": 9.089}, "sites": [["S", "8e", 0.0789, 0.3247, 0.1373], ["O", "4d", 0, 0.5, 0.2226], ["O", "8e", 0.0268, 0.7105, 0.0115], ["O", "8e", 0.1155, 0.2004, 0.2505], ["F", "8e", 0.0943, 0.2407, 0.585]], "relaxed_in": "r²SCAN+rVV10", "starting_structure": "a measured one from the Crystallography Open Database"}, "ground_state": {"method": "r²SCAN+rVV10", "program": "dft", "energy_above_hull_meV_per_atom": 0, "magnetic_order": "none"}, "notes_on_the_results": {"notes": ["The conductivity isn't settled, since the fitted force constants give imaginary phonons, among them one of 15i cm⁻¹ at Z (in the Brillouin zone of P-42_1c), with 62% of its kinetic energy on O (41% on O3 and 13% on O2), 21% on F and 18% on S, so the crystal may be unstable at 0 K in this method, though the error from the fit or the k-points can be as large in a soft mode.", "With the imaginary modes simply left out, phono3py gives 3.6 W/(m K) at 600 K, as a mean over directions, with principal values from 3.1 to 4.6. That is by relaxation times and tunnelling, and without four-phonon scattering. It may be far off, and counts as no value. In our test in DFT, five real crystals with modes of up to 110i cm⁻¹ came out at 0.3 to 1.9 times their measured conductivities.", "Its harmonic spectrum, by frozen waves, leaves it unsettled whether any mode is imaginary. The lowest came out at 17i cm⁻¹ at Z."]}, "run_times": {"this_property": ["Drawing of randomly displaced supercells: 5 s on 4 vCPUs (Intel Xeon).", "r²SCAN+rVV10 single point, 44 runs: from 5 s (144 atoms, 1 k-point) to 80 s (180 atoms, 4 k-points) on 16 vCPUs, summing to 16 min.", "r²SCAN DFPT permittivity and Born charges with their ground state (36 atoms, 3×3×3 k-mesh, further k-points of its own for the field's response): 33 s on 4 vCPUs (AMD EPYC 9R45).", "phono3py, harmonic phonons, after a fit of force constants to given forces (36 atoms, 125 q-points): 2.1 min on 16 vCPUs (Intel Xeon).", "phono3py, phonon Boltzmann transport by relaxation times with three-phonon scattering, after a fit of force constants to given forces (36 atoms, 125 q-points): 3.0 min on 16 vCPUs (Intel Xeon).", "Together these used 5.8 vCPU-hours."]}}